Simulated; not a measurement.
{"formula": "SrMgGe", "space_group": "Pnma", "property": "point defect", "of": {"defect": "Li on Mg's site"}, "method": {"name": "r²SCAN supercell at one k-point, searched from several starting structures in PBEsol, corrected for its size, and set against HSE06's band edges", "program": "VASP 6.6.1, with our DFT code for the band edges and the permittivity, and pydefect 0.10.1 for the correction", "known_error": "Twenty-four acceptors' levels were 0.26 eV from measured ones on average, and mostly too deep; formation energies were 0.5 eV off for Schottky and Frenkel pairs, nearly all in halides, and a like calculation of neutral oxygen vacancies was 0.8 eV off."}, "notes": ["Charges from +1 to −1 were calculated, in a supercell of 48 atoms whose images lie 11.6 Å apart. There, at one mean-value k-point, away from Γ, VASP relaxed eight defect structures with PBEsol, and then, with r²SCAN, the best at each charge that the defect held. A relaxation stops, often at its first step in the second functional, once it is predicted to gain under 4 meV more in the first or 8 meV in the second, and that gain is counted. One that runs out of steps may have up to 50 meV left. The size correction (after Kumagai and Oba) uses a static permittivity of 23 to 31 by axis, from our DFT code's perturbation theory with r²SCAN. That functional gives this crystal a direct gap of only 0.32 eV, so the permittivity is a rough one, from a coarse k-mesh that avoids the points of high symmetry.", "Aligned by the mean electrostatic potential, HSE06's valence-band top lies 0.12 eV below r²SCAN's, and its conduction-band bottom 0.02 eV below r²SCAN's, whose gap is 0.30 eV with the supercell's settings. Unless it is said below, a deep level stays put while those edges move, so its depth changes by that edge's shift.", "Only the nearest neighbours are listed, so longer bonds may be left out.", "The remaining notes are on the crystal's structure and ground state.", "A real form can lie above another if it is made at high pressure or temperature. DFT can also misrank two forms, as r²SCAN puts rutile above anatase, and hcp Co above bcc."], "caution": "The crystal's structure or ground state is in some doubt; see the notes after the results.", "values": {"host_band_gap_eV": 0.39, "stable_charges": [0, -1], "transition_levels": [{"charges": "0/-1", "above_valence_band_eV": 0.01, "below_conduction_band_eV": 0.38, "kind": "shallow acceptor"}], "formation_energy_with_fermi_level_at_valence_band_top_eV": {"0": -0.04, "-1": -0.03}, "formation_energy_with_fermi_level_in_mid_gap_eV": -0.23, "growth_for_these_energies": {"favours_the_defect": "most", "chemical_potentials_from_elements_at_0_K_eV": {"Li": -0.25, "Mg": -0.43}, "in_equilibrium_with": ["solid LiSr₃Ge₃ from Alexandria", "solid Li₂SrGe from OQMD"]}}, "structure": {"cell": {"a": 7.842, "b": 4.605, "c": 8.567}, "sites": [["Sr", "4c", 0.0151, 0.25, 0.1834], ["Mg", "4c", 0.1413, 0.25, 0.5629], ["Ge", "4c", 0.2803, 0.25, 0.8914]], "relaxed_in": "r²SCAN", "starting_structure": "a calculated one from the Materials Project"}, "ground_state": {"method": "r²SCAN", "program": "our DFT code", "energy_above_hull_meV_per_atom": 11, "magnetic_order": "none"}, "notes_on_the_results": {"notes": ["The level (0/−1) is shallow: no deeper state of its hole was found by a search that began in PBEsol, and a hydrogen-like model with a calculated band mass of 0.42 free-electron masses binds it by under 0.01 eV.", "At a charge of −1, it has 4 Ge at 2.80 to 3.11 Å, 3 Sr at 3.29 to 3.33 Å and 2 Mg at 3.32 to 3.36 Å, where Mg had 4 Ge at 2.80 to 3.02 Å, 2 Mg at 3.37 Å and 3 Sr at 3.40 Å.", "When neutral it costs about nothing, so it mixes freely with the host.", "The remaining notes are on the crystal's structure and ground state.", "The crystal lies 11 meV per atom above another structure of this formula, one built by analogy with a form of BaMgGe, in space group P4/nmm.", "In r²SCAN, a gap as narrow as this crystal's is often half the real one, or less."]}, "run_times": {"this_property": ["Our DFT code, r²SCAN single point (12 atoms, 45 k-points): 9 s on 4 vCPUs (AMD EPYC).", "Our DFT code, HSE06 single point with band energies (12 atoms, 54 k-points, bands at 4 k-points): 85 s on 16 vCPUs (AMD EPYC).", "Our DFT code, r²SCAN single point with band energies (12 atoms, 72 k-points, bands at 4 k-points): 10 s on 4 vCPUs (AMD EPYC).", "Our DFT code, r²SCAN DFPT permittivity and Born charges with their ground state (12 atoms, 45 k-points): 1.7 min on 16 vCPUs (AMD EPYC).", "Our DFT code, r²SCAN DFPT Γ-point phonons with their ground state (12 atoms, 45 k-points): 11 min on 16 vCPUs (AMD EPYC).", "pydefect, finite-size charge corrections, 7 runs: 2 to 4 s each on 4 vCPUs (Intel Xeon), summing to 18 s.", "Its runs, timed or not, include those on the perfect crystal, and any on an element, but not those behind its hull of competing phases."]}}